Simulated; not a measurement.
{"formula": "C8H10I2", "space_group": "C2/c", "property": "spin–orbit splittings at the band edges", "method": {"name": "r²SCAN with spin–orbit coupling", "program": "dft", "known_error": "In our tests on 11 semiconductors with no atom heavier than tellurium, r²SCAN's split-off energies were typically 5% under the measured ones (in Carrier and Wei, arXiv:cond-mat/0403409), while its gaps are usually too narrow, and its spin splittings have had only one test against measurement (Sakano et al., arXiv:1205.3005)."}, "notes": ["The bands, and so the gap, were made self-consistent with spin–orbit coupling, with no atom moved.", "The crystal has an inversion, which with time reversal keeps every level twofold, so no band's spins are split.", "Coordinates of k are in the reciprocal axes of the conventional cell.", "The remaining notes are on the crystal's structure and ground state.", "In a crystal of molecules, the gap in r²SCAN+rVV10 was typically 35 to 45% narrower than by G₀W₀ in our tests."], "structure": {"cell": {"a": 12.774, "b": 8.838, "c": 10.704, "beta": 126.41}, "sites": [["C", "8f", 0.0168, 0.1605, 0.195], ["C", "8f", 0.0196, 0.4422, 0.1954], ["C", "8f", 0.0299, 0.3, 0.4063], ["C", "8f", 0.0926, 0.0614, 0.1897], ["H", "8f", 0.0024, 0.2965, 0.0196], ["H", "8f", 0.019, 0.4575, 0.8786], ["H", "8f", 0.1169, 0.0721, 0.1088], ["H", "8f", 0.1259, 0.4471, 0.2629], ["H", "8f", 0.1368, 0.3012, 0.4826], ["I", "8f", 0.1835, 0.1262, 0.8352]], "relaxed_in": "r²SCAN+rVV10", "starting_structure": "a measured one from the Crystallography Open Database"}, "values": {"r²SCAN_gap_without_the_coupling_eV": 3.6, "r²SCAN_gap_with_the_coupling_eV": 3.54, "valence_top_at": "zone-boundary point k = (0.5, 0.5, −0.5)", "conduction_bottom_at": "zone-boundary point k = (1, 0, 0)", "valence_spin_splitting_meV": 0, "valence_spin_splitting_coefficient_α_eV_Å": 0, "conduction_spin_splitting_meV": 0, "conduction_spin_splitting_coefficient_α_eV_Å": 0}, "ground_state": {"method": "r²SCAN+rVV10", "program": "dft", "energy_above_hull_meV_per_atom": 180, "magnetic_order": "none"}, "notes_on_the_results": {"notes": ["Without the coupling, neither edge is a threefold level that lies clear of the other bands, so no split-off energy is given.", "The remaining notes are on the crystal's structure and ground state.", "Its volume ends 8% smaller than in the measured structure from which it began. The calculation leaves out thermal and zero-point expansion."]}, "run_times": {"this_property": ["r²SCAN single point, 2 runs (40 atoms): 6 s (3×3×3 k-mesh) and 9 s (84 k-points) on 16 vCPUs (AMD EPYC).", "r²SCAN single point with band energies, 2 runs (40 atoms, 3×3×3 k-mesh): 12 s (bands at 67 k-points) and 18 s (bands at 27 k-points) on 16 vCPUs.", "r²SCAN+SOC single point with band energies (40 atoms, 3×3×3 k-mesh, with a search for the band edges over many further k-points): 13 s on 16 vCPUs (AMD EPYC).", "Together these used 15 vCPU-minutes."]}}